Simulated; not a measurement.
{"formula": "SrTe", "space_group": "Fm-3m", "property": "the elastic constants, and the bulk, shear and Young's moduli", "method": {"name": "small strains, starting from the crystal as relaxed in r²SCAN+rVV10", "program": "our DFT code", "run_in": "r²SCAN+rVV10", "as_run": ["Our DFT code strained the relaxed crystal, in r²SCAN+rVV10."], "in_general": "The cell is strained slightly along each independent direction, its atoms are relaxed, and the elastic constants are read from the stresses, in the ground state's own method and magnetic order. The moduli are Hill's means for a dense polycrystal at 0 K. They say how a perfect crystal gives at first, and nothing of when it yields or breaks. Our DFT code, VASP or ABINIT gives the forces and stresses, and our own scripts fit the constants to them. Outside our DFT code they also relax the atoms, and they correct VASP's stress for its cutoff."}, "notes": ["Our DFT code strained the relaxed crystal, in r²SCAN+rVV10."], "values": {"bulk_modulus_in_GPa": 37, "shear_modulus_in_GPa": 23, "Young's_modulus_in_GPa": 58}, "structure": {"cell": {"a": 6.666}, "sites": [["Sr", "4a", 0, 0, 0], ["Te", "4b", 0.5, 0.5, 0.5]], "relaxed_in": "r²SCAN+rVV10", "starting_structure": "a calculated one from the Materials Project"}, "notes_on_the_results": {"notes": ["Elastic constants in GPa (atoms relaxed under strains of about 1%): C₁₁ = 89.0, C₁₂ = 10.6, C₄₄ = 16.3.", "A polycrystal, by Hill's mean: bulk modulus 36.7 GPa, shear modulus 23.3 GPa, Young's modulus 57.8 GPa, Poisson's ratio 0.24."]}, "run_times": {"this_calculation": ["Our DFT code, r²SCAN+rVV10 relaxation in a fixed cell for the elastic constants, 2 runs (2 atoms, 6×6×6 k-mesh, 1 step): 6 to 8 s each on 4 vCPUs."]}}